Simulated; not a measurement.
{"formula": "Sr2MnPdO6", "space_group": "R-3m", "property": "effective masses", "method": {"name": "r²SCAN+U without spin–orbit coupling or phonons, as the bare bands' conductivity masses, averaged over each edge's carriers at 300 K", "program": "The DFT code and BoltzTraP2 26.3.1"}, "notes": ["A carrier's mass is the harmonic mean over directions.", "The distance to the next band is the least at one k-point, among the states within 0.1 eV of the edge.", "The masses are averaged over magnetic domains.", "The moments are held in their order, which a real crystal may have lost at 300 K. Another order, even of nearly the same energy, can halve or double a heavy mass.", "These masses can depend strongly on the U, and with the same U two codes differed by a quarter in one of our tests. Real carriers in such a crystal may hop as small polarons, which are left out.", "The remaining notes are on the crystal's structure and ground state.", "In our tests on oxides, the gap in r²SCAN with a U missed measured ones by 0.5 eV on average, and was about as often too wide as too narrow.", "r²SCAN+U can choose the wrong magnetic order, or give one to a crystal that really has none."], "caution": "Some of these results are doubtful; see the notes after them.", "values": {"electron_mass_mₑ": 3.4, "electron_masses_by_direction_mₑ": {"in the ab plane": 2.7, "along c": 6.8}, "electron_density_of_states_mass_mₑ": 5.5, "effective_density_of_conduction_states_at_300_K_per_cm3": 3.2e+20, "distance_to_the_next_conduction_band_of_its_spin_eV": 0.1, "hole_mass_mₑ": 10, "hole_masses_by_direction_mₑ": {"in the ab plane": 8.0, "along c": 24}, "hole_density_of_states_mass_mₑ": 8.3, "effective_density_of_valence_states_at_300_K_per_cm3": 6e+20, "distance_to_the_next_valence_band_of_its_spin_eV": 0.01}, "structure": {"cell": {"a": 5.517, "c": 28.199}, "sites": [["Sr", "6c", 0, 0, 0.1193], ["Sr", "6c", 0, 0, 0.2922], ["Mn", "3a", 0, 0, 0], ["Mn", "3b", 0, 0, 0.5], ["Pd", "6c", 0, 0, 0.411], ["O", "18h", 0.1588, 0.8412, 0.0395], ["O", "18h", 0.1554, 0.8446, 0.4576]], "relaxed_in": "r²SCAN+U (U = 1.7 eV on Mn)", "starting_structure": "a calculated one from the Alexandria database"}, "ground_state": {"method": "r²SCAN+U", "program": "dft", "energy_above_hull_meV_per_atom": 58, "magnetic_order": "antiferromagnetic"}, "notes_on_the_results": {"notes": ["The gap of these bands, 0.82 eV, is well under HSE06's, 2.01, but HSE06 can overstate the gaps of such compounds, so either may be the nearer.", "The magnetic cell is twice as large as the crystal's primitive cell. That folds the bands, so the next band can be the same one, brought from another wavevector."], "on_the_method": {"known_error": "We have no test on magnets or on bands as narrow as its electrons' and holes', whose masses depend strongly on the functional and the U, and whose real carriers often hop as small polarons."}}, "run_times": {"this_property": ["r²SCAN+U single point with band energies, 5 runs (40 atoms, 100 k-points, spin-polarised): from 50 s (bands at 39 k-points) to 6.7 min (bands at 320 k-points) on 16 vCPUs (AMD EPYC), summing to 18 min.", "BoltzTraP2, band interpolation and Boltzmann transport (40 atoms, 18 bands, 546 irreducible k-points): 8 s on 4 vCPUs (AMD EPYC).", "Together these used 4.7 vCPU-hours."]}}